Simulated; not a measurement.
{"formula": "V5Si3N", "space_group": "P6_3/mcm", "property": "plasma frequency and Fermi velocity", "method": {"name": "r²SCAN", "program": "The DFT code and BoltzTraP2 26.3.1", "known_error": "In our tests on 28 metals, its plasma frequencies missed the measured ones by 13% in the median and were mostly too high, most of all in the magnets Fe and FeSn, at 1.7 and 2.6 times the measured."}, "notes": ["BoltzTraP2 interpolated the bands from 1330 irreducible k-points. The sums over the Fermi surface are at 300 K, without spin–orbit coupling. The plasma frequency is Drude's, unscreened. All electrons are taken to have one mean free path λ, which isn't calculated. Correlations that make electrons heavier are left out."], "values": {"plasma_frequency_eV": 2.82, "rms_fermi_velocity_1e5_m_per_s": 2.35, "resistivity_times_mean_free_path_1e-16_ohm_m2": 15.6, "lowest_plasma_frequency_eV": 2.7, "highest_plasma_frequency_eV": 3.04, "resistivity_times_mean_free_path_along_best_axis_1e-16_ohm_m2": 13.3, "resistivity_times_mean_free_path_along_worst_axis_1e-16_ohm_m2": 17.0}, "structure": {"cell": {"a": 7.052, "c": 4.929}, "sites": [["V", "4d", "1/3", "2/3", 0], ["V", "6g", 0.2279, 0, 0.25], ["Si", "6g", 0.5902, 0, 0.25], ["N", "2b", 0, 0, 0]], "relaxed_in": "r²SCAN", "starting_structure": "a calculated one from the Materials Project"}, "ground_state": {"method": "r²SCAN", "program": "dft", "energy_above_hull_meV_per_atom": 33, "magnetic_order": "none"}, "notes_on_the_results": {"notes": ["The plasma frequency is 2.70 eV in the ab plane and 3.04 along c, with a root mean square of 2.82. On their own k-mesh, these sums have 0.65 states per eV and atom at the Fermi level.", "The resistivity times λ is 17.0 × 10⁻¹⁶ Ω m² in the ab plane and 13.3 along c, with a harmonic mean of 15.6."]}, "run_times": {"this_property": ["r²SCAN single point with band energies, 10 runs (18 atoms, 288 k-points): from 10 s (bands at 48 k-points) to 33 s (bands at 665 k-points) on 16 vCPUs, summing to 3.6 min.", "BoltzTraP2, band interpolation and Boltzmann transport, 5 runs (18 atoms): from 5 s (13 bands, 48 irreducible k-points) to 20 s (13 bands, 1,330 irreducible k-points) on 4 vCPUs (AMD EPYC), summing to 44 s.", "Together these used 60 vCPU-minutes."]}}